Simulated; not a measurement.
{"formula": "Y3Ru2Zn4", "space_group": "C2/m", "property": "optical response and colour of a metal", "method": {"name": "r²SCAN", "program": "dft", "known_error": "In our tests on 21 metals, its reflectance near 633 nm missed the measured one by 4 percentage points in the median, but by 19 to 28 in copper, TiN and AuAl₂, and in an earlier test by 38 in VN."}, "notes": ["The spectrum is that of independent particles, without local fields or spin–orbit coupling. The free electrons' damping isn't calculated, but taken as 0.1 eV. The transitions between bands are smeared by 0.1 eV, and their lifetimes, which would smooth peaks and dips, are left out.", "A reflectance is a flat surface's at normal incidence, and the colour is that of its mirror reflection in daylight. They and ε are means over polarisations. The film is free-standing and has that mean ε, and the sunlight is AM1.5G. The sphere is far smaller than the wavelength, and a value for a range is a mean over photon energy.", "The lowest plasmon is taken as the first energy at which ε₁ rises through zero with an ε₂ under 2, or under 5 if that zero is sharp. The strongest peak of energy loss can lie far higher. Over 8 eV ε₁ often grazes zero, so the plasmon can be many eV wide, and another zero could have counted. Its energy hasn't been tested against measurement."], "values": {"unscreened_plasma_energy_of_free_electrons_eV": 3.14, "least_unscreened_plasma_energy_over_polarisations_eV": 2.79, "polarisation_of_plasmon_and_onset": "in the direction in which the crystal conducts best", "lowest_plasmon_eV": 13.33, "interband_onset_eV": null, "reflectance_percent": {"450 nm": 56, "550 nm": 56, "633 nm": 58, "650 nm": 59}, "permittivity_at_633_nm": {"ε1": -3.5, "ε2": 22}, "interband_ε2": {"0.5 eV": 52, "0.75 eV": 48, "1 eV": 37, "1.25 eV": 34, "1.5 eV": 27, "2 eV": 21, "3 eV": 12, "5 eV": 5.9}, "plasmonic_quality_−ε1/ε2_at_633_nm": 0.16, "colour_CIELAB": {"L*": 80, "a*": 0, "b*": 1, "C*": 1}, "sunlight_absorbed_by_an_opaque_piece_percent": 41, "daylight_through_a_10_nm_film_percent": 22, "width_of_hyperbolic_range_eV": 0.0, "absorption_of_a_small_sphere_in_water_um2_per_um3": {"400 to 700 nm": 17, "700 to 1350 nm": 4.8}, "mean_interband_ε2_from_800_to_2500_nm": 39}, "structure": {"cell": {"a": 9.747, "b": 4.55, "c": 8.352, "beta": 109.97}, "sites": [["Y", "2a", 0, 0, 0], ["Y", "4i", 0.3551, 0, 0.314], ["Ru", "4i", 0.3326, 0, 0.6554], ["Zn", "4i", 0.0821, 0, 0.4011], ["Zn", "4i", 0.2862, 0, 0.9319]], "relaxed_in": "r²SCAN", "starting_structure": "a calculated one from the Alexandria database"}, "ground_state": {"method": "r²SCAN", "program": "dft", "energy_above_hull_meV_per_atom": 80, "magnetic_order": "none"}, "notes_on_the_results": {"notes": ["The free electrons' plasma energy is 3.14 eV (3.6 at 28° from c, 3.0 along b and 2.8 at 48° from a). The plasmon is given for light polarised in the direction in which the crystal conducts best. That polarisation's ε₁ first rises through zero at 0.72 eV, but with an ε₂ of 46 that is too damped to count as a plasmon. The lowest zero that is sharp, or has little loss, is the plasmon at 13.33 eV.", "For light polarised in the direction in which the crystal conducts best, the ε₂ of the transitions between bands is already over 1 at 0.3 eV, the lowest energy that is looked at, so no onset is given. A clear window, in which it stays under 1 just above the plasmon, is looked for only where the plasmon lies under 5 eV.", "At 633 nm, depending on the polarisation, the reflectance runs from 55 to 60%, a contrast of 4 points by the unrounded values.", "The absorption of a small sphere of it in water has no strong, clear peak between 0.5 and 5 eV, but rises to 76 μm² per μm³ by 5 eV. The sphere's plasmon needs ε₁ near −3.5 and a small ε₂.", "From 0.45 eV to 1.34 eV, ε₁ is negative for one polarisation and positive for another, and that is the widest of several such stretches. But to count as hyperbolic it has to be larger in size than ε₂ in both, and no such range is 0.05 eV wide. Within that stretch it comes nearest at 0.88 eV, where ε is −16 + 47i at 6° from a and 18 + 35i nearly perpendicular to the ab plane."]}, "run_times": {"this_property": ["r²SCAN single point with independent-particle optics (9 atoms, 400 k-points, 200-point k-mesh for the optics, 134 bands, k·p interpolation between the k-points): 38 s on 16 vCPUs (AMD EPYC)."]}}